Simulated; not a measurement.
{"formula": "SrLa3Co", "space_group": "Cmmm", "property": "magnetic ground state among collinear orders", "method": {"name": "r²SCAN", "program": "dft", "known_error": "On metals of V to Ni other than oxides and halides in our tests, it told rightly whether a magnet has a net moment or is an antiferromagnet in 82 of 96, made strong magnets' net moments 14% too large on average, and gave moments to 13 of 22 that have no magnetic order. Its competing phases and elements may have used any of our builds. Put on one zero, their energies agreed within 0.13 meV per atom in nine of ten, but about one magnetic run in fifty ended in another state."}, "notes": ["r²SCAN puts the magnetic metals Cr, Fe and Co too low in energy beside many of their compounds, so one that has been made can seem unstable, most of all where that element is among its competing phases."], "structure": {"cell": {"a": 8.303, "b": 16.151, "c": 5.484}, "sites": [["Sr", "4i", 0, 0.1232, 0], ["La", "4f", 0.25, 0.25, 0.5], ["La", "4h", 0.2802, 0, 0.5], ["La", "4i", 0, 0.3716, 0], ["Co", "4j", 0, 0.3677, 0.5]], "relaxed_in": "r²SCAN", "starting_structure": "a calculated one from the Alexandria database"}, "values": {"magnetic_order": "none", "kind_of_order_is_decided_in_this_method": true, "net_moment_μB_per_formula_unit": 0.0}, "ground_state": {"method": "r²SCAN", "program": "dft", "energy_above_hull_meV_per_atom": 101}, "notes_on_the_results": {"notes": ["No lower state came from starting with parallel or opposed spins. The relaxation ended with a net 0.26 μB in its cell of 10 atoms, which counts as only a trace, so the final run had no spin."]}}